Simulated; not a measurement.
{"formula": "Cs2TiI2Br4", "space_group": "I4/mmm", "property": "spin–orbit splittings at the band edges", "method": {"name": "r²SCAN with spin–orbit coupling", "program": "dft", "known_error": "In our tests on 11 semiconductors with no atom heavier than tellurium, r²SCAN's split-off energies were typically 5% under the measured ones (in Carrier and Wei, arXiv:cond-mat/0403409), while its gaps are usually too narrow, and its spin splittings have had only one test against measurement (Sakano et al., arXiv:1205.3005)."}, "notes": ["The bands, and so the gap, were made self-consistent with spin–orbit coupling, with no atom moved.", "The crystal has an inversion, which with time reversal keeps every level twofold, so no band's spins are split.", "Coordinates of k are in the reciprocal axes of the conventional cell.", "The remaining notes are on the crystal's structure and ground state.", "The gap of a halide in r²SCAN+rVV10 is typically 25 to 35% too narrow, by our tests.", "With spin–orbit coupling a gap in r²SCAN+rVV10 is usually too narrow, so it needn't be nearer the real one than the gap without."], "structure": {"cell": {"a": 7.8, "c": 10.711}, "sites": [["Cs", "4d", 0, 0.5, 0.25], ["Ti", "2a", 0, 0, 0], ["I", "4e", 0, 0, 0.2591], ["Br", "8h", 0.2276, 0.2276, 0]], "relaxed_in": "r²SCAN+rVV10", "starting_structure": "a calculated one from the Alexandria database"}, "values": {"r²SCAN_gap_without_the_coupling_eV": 1.29, "r²SCAN_gap_with_the_coupling_eV": 1.09, "valence_top_at": "Γ", "conduction_bottom_at": "zone-boundary point k = (0.5, 0.5, 0)", "valence_spin_splitting_meV": 0, "valence_spin_splitting_coefficient_α_eV_Å": 0, "conduction_spin_splitting_meV": 0, "conduction_spin_splitting_coefficient_α_eV_Å": 0}, "measured": ["Measured on Cs2TiI2Br4 (phase not stated): band gap 1.38 eV.", "Measured on Cs2TiBr4I2 (alloy, Fm-3m): optical gap 1.13 eV (indirect optical onset)."], "ground_state": {"method": "r²SCAN+rVV10", "program": "dft", "energy_above_hull_meV_per_atom": 6, "magnetic_order": "none"}, "notes_on_the_results": {"notes": ["Without the coupling, neither edge is a threefold level that lies clear of the other bands, so no split-off energy is given."]}, "run_times": {"this_property": ["r²SCAN single point, 2 runs (9 atoms): 7 s (3×3×3 k-mesh) and 16 s (5×5×5 k-mesh) on 4 vCPUs (Intel Xeon).", "r²SCAN single point with band energies, 2 runs (9 atoms, 3×3×3 k-mesh): 13 s (bands at 16 k-points) and 21 s (bands at 38 k-points) on 4 vCPUs (Intel Xeon).", "r²SCAN+SOC single point with band energies (9 atoms, 3×3×3 k-mesh, with a search for the band edges over many further k-points): 10 s on 16 vCPUs (Intel Xeon).", "Together these used 6.5 vCPU-minutes."]}}